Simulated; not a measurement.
{"formula": "Na3Ba2PaTe6", "space_group": "C2/m", "property": "relaxed structure and formation energy", "method": {"name": "r²SCAN+rVV10", "program": "dft", "known_error": "On compounds of Pa to Cm in our tests, with or without rVV10, it missed over 50 measured formation enthalpies by 0.07 to 0.08 eV per atom and 147 volumes by 2.2% on average. Its competing phases and elements may have used any of our builds. Put on one zero, their energies agreed within 0.13 meV per atom in nine of ten, but about one magnetic run in fifty ended in another state."}, "notes": ["A learned potential took the relaxation's first steps, and DFT finished it. No distortion of lower symmetry was looked for, except any that an order of spins or orbitals brings, so the crystal may be unstable against one.", "The values with spin–orbit coupling rest on a further run, with no atom moved. All the others leave it out. With Pa to Cm we haven't tested the coupling's effect on the formation energy against measurement, and it can differ much between functionals and between programs.", "The hull is built from a list of measured and predicted phases of these elements, in the same method. Most of those were relaxed by a learned potential and then loosely by DFT, which in a few left the potential's cell as it was.", "In our tests the cohesive energies of Th to Cm missed by up to 1 eV per atom.", "A label such as Na1 counts that element's sites, in the structure's order.", "The formation energy is relative to bcc Na, bcc Ba, tetragonal Pa and trigonal Te.", "Our list of phases has no other structure of this formula, so none was compared.", "Few compounds of Pa have been made, so a missing competing phase is likelier than usual.", "Protactinium has no stable isotope, so this crystal is radioactive.", "The gap in r²SCAN+rVV10 is typically 20 to 30% too narrow, by our tests.", "With spin–orbit coupling a gap in r²SCAN+rVV10 is usually too narrow, so it needn't be nearer the real one than the gap without."], "structure": {"cell": {"a": 8.276, "b": 14.323, "c": 7.777, "beta": 111.23}, "sites": [["Na", "2a", 0, 0, 0], ["Na", "4g", 0, 0.3294, 0], ["Ba", "4h", 0, 0.1667, 0.5], ["Pa", "2d", 0, 0.5, 0.5], ["Te", "4i", 0.2874, 0, 0.7419], ["Te", "8j", 0.2323, 0.3513, 0.7509]], "relaxed_in": "r²SCAN+rVV10", "before_relaxation": {"source": "a calculated one from the Alexandria database", "space_group": "C2/m", "cell": {"a": 8.36, "b": 14.487, "c": 7.928, "beta": 111.08}, "sites": [["Na", "2a", 0, 0, 0], ["Na", "4g", 0, 0.3326, 0], ["Ba", "4h", 0, 0.167, 0.5], ["Pa", "2d", 0, 0.5, 0.5], ["Te", "4i", 0.287, 0, 0.7379], ["Te", "8j", 0.2301, 0.3523, 0.747]]}}, "values": {"formation_energy_eV_per_atom": -1.429, "energy_above_hull_meV_per_atom": 21, "cohesive_energy_eV_per_atom": 3.91, "band_gap_eV": 1.25, "gap_is_direct": true, "least_direct_gap_eV": 1.25, "density_g_per_cm3": 5.18, "volume_Å3_per_atom": 35.81, "magnetic_order": "none", "formation_energy_with_spin_orbit_eV_per_atom": -1.435, "band_gap_with_spin_orbit_eV": 1.11, "least_direct_gap_with_spin_orbit_eV": 1.13, "dimensions_of_bonding": 3, "is_polar": false, "nearest_neighbours_Å": {"Pa–Te": 3.01, "Na–Te": 3.18, "Ba–Te": 3.41}, "neighbours": {"Na1": "6 Te (4 at 3.18 and 2 at 3.63 Å) [NaTe₆ octahedron, uneven bonds, angles 83 to 97°]", "Na2": "6 Te (2 at 3.20, 2 at 3.25 and 2 at 3.50 Å) [NaTe₆ octahedron, angles 82 to 98°]", "Ba": "6 Te (2 at 3.41, 2 at 3.43 and 2 at 3.45 Å) [BaTe₆ octahedron, angles 78 to 96°]", "Pa": "6 Te (2 at 3.01 and 4 at 3.05 Å) [PaTe₆ octahedron]", "Te1": "1 Pa at 3.01 Å, 3 Na (2 at 3.25 and 1 at 3.63 Å) and 2 Ba at 3.41 Å", "Te2": "1 Pa at 3.05 Å, 3 Na (1 at 3.18, 1 at 3.20 and 1 at 3.50 Å) and 2 Ba at 3.43 and 3.45 Å"}, "lowest_mixture_of_other_formulas": [{"formula": "Na3PaTe4", "space_group": "P2/c", "share_of_atoms": 0.667, "formation_energy_eV_per_atom": -1.119, "structure_is_from": "Alexandria"}, {"formula": "BaTe", "space_group": "Fm-3m", "share_of_atoms": 0.333, "formation_energy_eV_per_atom": -2.114, "structure_is_from": "the Materials Project"}], "energy_above_that_mixture_meV_per_atom": 21}, "notes_on_the_results": {"notes": ["Through its 6 Te, each Na shares edges with 6 Na, 4 Ba and 2 Pa, and corners with 4 Ba and 2 Pa. Through its 6 Te, Ba shares edges with 6 Na, 3 Ba and 3 Pa, and corners with 6 Na. Through its 6 Te, Pa shares edges with 6 Na and 6 Ba, and corners with 6 Na.", "No moments survive from a start with parallel spins.", "The band gap is direct, at the zone-boundary point k = (0, 1, 0.5). Here k is in the reciprocal axes of the conventional cell."]}, "run_times": {"relaxation_and_ground_state": ["The learned potential PET-MAD, first guess at the structure, which DFT may not use (12 atoms): 10 s on 4 vCPUs (AMD EPYC).", "r²SCAN+rVV10 single point, 2 runs (12 atoms): 17 s (20 k-points) and 21 s (3×3×3 k-mesh, spin-polarised) on 4 vCPUs (Intel Xeon).", "r²SCAN+rVV10 relaxation, 2 runs (12 atoms): 14 s (96 k-points, 2 steps) and 17 s (3×3×3 k-mesh, 7 steps) on 16 vCPUs (Intel Xeon).", "r²SCAN+rVV10 single point with band energies, 2 runs (12 atoms, 3×3×3 k-mesh): 15 s (bands at 82 k-points) and 18 s (bands at 56 k-points) on 16 vCPUs (Intel Xeon).", "r²SCAN+rVV10+SOC single point with band energies, 2 runs (12 atoms, 20 k-points): 22 s (bands at 11 k-points) and 45 s (with a search for the band edges over many further k-points) on 16 vCPUs (Intel Xeon).", "Together these used 38 vCPU-minutes."]}}